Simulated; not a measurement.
{"formula": "MgO", "space_group": "Fm-3m", "property": "point defect", "of": {"defect": "interstitial Fe"}, "method": {"name": "DD-RSH-CAM supercell at one k-point, with the atoms relaxed from where r²SCAN left them after a search in PBEsol, and corrected for its size, with r²SCAN's changes of energy in a larger supercell of 160 atoms", "program": "VASP 6.6.1, with our DFT code for the band gap and the permittivities, and pydefect 0.10.1 for the correction", "known_error": "Only four levels of V to Ni in semiconductors were checked, which were 0.5 eV from measured ones on average and up to 1.2; those tests had no larger supercell and no relaxation in the hybrid. This method failed a later check on impurities of many sorts, though it would have passed without the cases in Ge. It missed 6 of 24 measured levels, and we allowed at most a fifth. With each missed one put at a band edge, it was off by 19% of the gap on average, and a guess of mid-gap by 28%. That leaves out 82 more, which it hadn't settled or hadn't been run for. Of the 17 in hosts other than Ge it missed 3, and was off by 14%, against that guess's 25%."}, "notes": ["VASP then relaxed the perfect cell and five of the defect's structures in DD-RSH-CAM, on the same lattice. The perfect cell's atoms hardly moved. The valence-band top is the perfect cell's highest level, moved by r²SCAN's step from its k-point to the true top, and the gap of 8.6 eV is DD-RSH-CAM's by our DFT code. DD-RSH-CAM's share of exact exchange falls from 100% at short range to 33% at long range, which is the inverse of the crystal's electronic permittivity, and is half way between at 0.3 Å.", "Only its likeliest places were calculated, so a lower one may have been missed. Only the nearest neighbours are listed, so longer bonds may be left out.", "In our tests on nine oxides of Zn, Cd or main-group metals, DD-RSH-CAM's gap was always wider than the measured one, by 0.7 eV on average. So this gap may be too wide, and levels may lie nearer one edge or both than is given.", "The remaining notes are on the crystal's structure and ground state.", "The gap in r²SCAN is typically 20 to 30% too narrow, by our tests."], "caution": "Some of these results are doubtful; see the notes after them.", "structure": {"cell": {"a": 4.204}, "sites": [["Mg", "4a", 0, 0, 0], ["O", "4b", 0.5, 0.5, 0.5]], "relaxed_in": "r²SCAN", "starting_structure": "a measured one from the Crystallography Open Database"}, "values": {"host_band_gap_eV": 8.57, "stable_charges": [3, 2, 1, 0], "further_charges_may_be_stable": true, "transition_levels": [{"charges": "+3/+2", "above_valence_band_eV": 2.61, "below_conduction_band_eV": 5.96}, {"charges": "+2/+1", "above_valence_band_eV": 5.64, "below_conduction_band_eV": 2.93}, {"charges": "+1/0", "above_valence_band_eV": 7.74, "below_conduction_band_eV": 0.83}], "capture_of_a_carrier": {"charge_before": 1, "captures": "hole", "zero_phonon_line_eV": 5.64, "relaxation_energy_eV": 1.63, "mean_phonon_energy_meV": 64, "huang_rhys_factor": 25.5, "classical_barrier_to_nonradiative_capture_eV": 2.46, "emission_peak_if_radiative_eV": 4.01, "emission_width_at_300_K_eV": 0.83}}, "ground_state": {"method": "r²SCAN", "program": "our DFT code", "energy_above_hull_meV_per_atom": 0, "magnetic_order": "none"}, "notes_on_the_results": {"notes": ["Charges from +4 to 0 were calculated, in a supercell of 78 atoms whose images lie 9.9 Å apart. There, at one mean-value k-point, away from Γ, VASP relaxed 24 defect structures with PBEsol, and then, with r²SCAN, the best at each charge that the defect held. A relaxation stops, often at its first step in the second functional, once it is predicted to gain under 4 meV more in the first or 8 meV in the second, and that gain is counted. One that runs out of steps may have up to 50 meV left. The size correction (after Kumagai and Oba) uses a static permittivity of 9.8.", "With r²SCAN, VASP also relaxed the states that are stable or nearly so in a larger supercell, of 160 atoms whose images lie 12.6 Å apart, and corrected them likewise. That changed their energies by −0.14 eV at +3, −0.14 eV at +2, −0.12 eV at +1 and −0.08 eV at 0. DD-RSH-CAM wasn't run in that cell, and its energies at those charges are given the same changes.", "As the Fermi level rises through the gap, the defect's charge goes from +3 to +2, then +1, then 0. (+3/+2) lies 2.61 eV above the valence-band top and 5.96 eV below the conduction-band bottom. (+2/+1) lies 5.64 eV above the valence-band top and 2.93 eV below the conduction-band bottom. (+1/0) lies 7.74 eV above the valence-band top and 0.83 eV below the conduction-band bottom. No negative state was found to be stable in the gap.", "Counting from the valence-band top, the study from r²SCAN's energies, in HSE06's gap of 6.5 eV, has (+3/+2) at 1.36 eV; (+2/+1) at 3.47 eV; (+1/0) at 5.31 eV. That puts (+3/+2) 5.18 eV, (+2/+1) 3.07 eV and (+1/0) 1.23 eV below HSE06's conduction-band bottom.", "At a charge of +2, with four unpaired electrons and 92% of the atoms' spin on one Fe, it has 4 O at 1.81 to 2.10 Å and 2 Mg at 2.20 Å. At a charge of +1, with three unpaired electrons and 93% of the atoms' spin on one Fe, it has 3 O at 1.79 to 2.01 Å and 1 Mg at 2.15 Å, and one Mg atom has moved 0.9 Å away from it. At a charge of +3, with five unpaired electrons and 84% of the atoms' spin on one Fe, it has 4 O at 1.81 Å. At a charge of 0, with two unpaired electrons and 90% of the atoms' spin on one Fe, it has 1 O at 1.74 Å.", "The defect's own relaxation in DD-RSH-CAM gained 0.92 eV at +4, 0.05 eV at +3, 0.06 eV at +2, 0.03 eV at +1 and 0.03 eV at 0.", "At a charge of +1 the defect can capture a hole from the valence-band top, which frees 5.64 eV. The atoms then move, by 4.5 amu^½ Å in mass-weighted distance, and give 1.63 eV to phonons, so the emission peaks at 4.01 eV. Of that relaxation, 0.49 eV is the correction for the cell's size, mostly for the ions' polarisation beyond it. The motion and its forces are only those within the cell. By the forces that set off that motion, the phonons' mean energy is 64 meV, and so the Huang–Rhys factor is 26. That makes the band 0.76 eV wide at half its height in the cold, and 0.83 eV at 300 K. The two states' parabolas cross 2.5 eV up, which is the classical barrier to capture without light. Any error in DD-RSH-CAM's gap passes into these energies. Stiff modes rule the phonons' mean energy, so the Huang–Rhys factor is a lower bound. This isn't the light of a transition within Fe's own d or f shells, which wasn't calculated. This hybrid's light wasn't checked against measurement.", "Where this defect's charge is +4, an atom has left its site, or a carrier lies some way off, so the defect has no clear centre. The size correction's point charge is then put at whichever of several places, among the defect's parts, makes the correction largest. One point charge describes so extended a defect only roughly, so that energy and its levels are less sure.", "Where Fe has a partly filled d or f shell, its levels are less sure, since its starting structures and spins come from semilocal functionals, and a hybrid too can misplace such a shell. No run was made at a negative charge, since the search stops where PBEsol shows no level of the defect's own for more electrons, so such a state isn't ruled out.", "The functionals r²SCAN, HSE06 and DD-RSH-CAM agree that this defect can turn positive (a donor level), and that it is stable at a charge of +3, +2, +1 and 0. A level counts here however deep it is, and needn't dope the crystal. Further charges may be stable in each. Of the levels that can be compared, (+3/+2) differs most: r²SCAN, HSE06 and DD-RSH-CAM put it 21%, 16% and 30% of the way up their gaps, and differ by 14% of the gap. These results aren't independent: each hybrid starts from r²SCAN's structures and spins and tries no other charge, and r²SCAN takes HSE06's band edges.", "The remaining notes are on the crystal's structure and ground state.", "Learned potentials relaxed some other structures of this formula and put them higher, and DFT didn't calculate them, so one may still be lower."]}, "run_times": {"this_property": ["Our DFT code, r²SCAN DFPT permittivity and Born charges with their ground state (2 atoms, 8×8×8 k-mesh, further k-points of its own for the field's response): 7 s on 4 vCPUs (Intel Xeon).", "Our DFT code, RPA@r²SCAN dielectric matrix at one q-point with its ground state (2 atoms, 3×3×3 k-mesh, 167 empty bands, 150 eV screening cutoff): 1 s on 4 vCPUs (Intel Xeon).", "Our DFT code, DD-RSH-CAM single point (2 atoms, 7×7×7 k-mesh): 2 s on 16 vCPUs (Intel Xeon).", "Our DFT code, r²SCAN single point (2 atoms, 8×8×8 k-mesh): 4 s on 4 vCPUs (Intel Xeon).", "Our DFT code, HSE06 single point (2 atoms, 7×7×7 k-mesh): 2 s on 16 vCPUs (Intel Xeon).", "Our DFT code, r²SCAN single point with band energies (2 atoms, 10×10×10 k-mesh, bands at 4 k-points): 6 s on 4 vCPUs (Intel Xeon).", "Our DFT code, r²SCAN DFPT Γ-point phonons, permittivity and Born charges with their ground state (2 atoms, 8×8×8 k-mesh, further k-points of its own for the field's response): 7 s on 4 vCPUs (Intel Xeon).", "pydefect, finite-size charge corrections, 34 runs: 2 to 4 s each on 4 vCPUs (AMD EPYC), summing to 83 s.", "Its runs, timed or not, include those on the perfect crystal, and the semilocal search for the defect's structures."]}}